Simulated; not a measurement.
{"material": "amorphous SiO₂/largely crystalline HfO₂ with an oxide layer of Sn, at 10.9×10¹⁴ cations/cm²", "family": "thinner and thicker dipole layers between amorphous silica and largely crystalline hafnia", "design": {"dopant": "Sn", "codopant": null, "share": 50, "cations": 12}, "added_cations_1e14_per_cm2": {"Sn": 10.88}, "method": "Learned potentials made this structure. NEP89 quenched the two films, and PET-MAD relaxed them, and then, with every mass set to 25 u, melted the middle of the stack at 5000 K, held it at 3200 K for 4.5 ps, cooled it to 1400 K in 9 ps and then to 100 K, and relaxed it. r²SCAN at 500 eV (PAW, Γ point, dipole correction) then relaxed it for up to 12 steps, towards 0.12 eV/Å. Atoms tagged 0 stayed where the potentials put them, and those tagged 2 moved as one body. The undoped stacks' and crystalline oxides' values were calculated beforehand in the DFT code, with the same PAW files. A threshold shift is the vacuum step of a blank, which is the same stack with a layer of HfO₂, less this stack's. The blank's layer has as many cations as this one. What HSE06 adds to the blank is taken from a blank with eight. No cell was tested for whether bonds still join the silica to the hafnia.", "check_against_measurements": "At this dose the method failed its check. With La, Al and Y, mean shifts from the blank were 0.37 V off, where predicting no shift gives 0.29, though the three came out in the measured order. From the stack with no layer, which wasn't the check's zero, they were 0.20 V off. The measured values were interpolated or scaled from other doses, and the other elements and quantities are unchecked at this one. No measured shift was compared for Sn.", "limits": "There is no silicon channel, gate metal or fixed charge, and the layer was put at the interface by hand. The potentials have no explicit long-range electrostatics. PET-MAD's energies favour large dipoles more than r²SCAN's do, so it probably exaggerates differences between layers. The slab's free faces can set its gap. The melt's height is fixed by an assumed volume for each oxide, which the added thickness mostly repeats.", "note": "This is one small glass. Its step scatters from glass to glass by 0.6 to 1.2 V, depending on the layer, so only the mean of many is a prediction. A state's shares are as the DFT code divides it among the atoms, and another division would give other shares.", "zero_of_the_shifts": "The blank only adds HfO₂ to HfO₂, which should shift nothing, yet its vacuum step lies 0.41 ± 0.05 V from that of the stack with no layer, for an unknown cause. So the zero of these shifts is unsure by about that much, and those from the blank were mostly more negative than the measured ones.", "threshold_shift_of_all_cells_V": {"mean": 0.073, "standard_error": 0.07, "cells": 122, "mean_from_the_stack_with_no_layer": 0.473}, "r2SCAN": {"vacuum_step_hafnia_less_silica_eV": -0.878, "slab_gap_eV": 2.045, "highest_filled_state_shares": {"O": 0.96, "Si": 0.0, "Hf": 0.02, "Sn": 0.02}, "lowest_empty_state_shares": {"O": 0.6, "Si": 0.02, "Hf": 0.01, "Sn": 0.36}, "threshold_shift_V": -0.877, "largest_force_left_eV_per_angstrom": 0.119, "dopants": {"Sn": {"effective_coordination_number": 5.25, "oxygen_bond_angstrom": 2.049, "share_of_its_oxygens_on_Si": 0.21, "share_of_its_oxygens_on_Hf": 0.51}}, "Si_O_Si_bridges": 44, "oxygens_on_one_Si": 8, "O_O_bonds": 0}, "structure_from_the_learned_potentials": {"cell_angstrom": [10.5, 10.5, 31.0], "elements": "O Si O Si O O O O O O Si O Si O O O O Si O Si O O O Si O O Si O O O O Si Si Si O O Si O Si O O O O O O O Si Si Si O Si O Si Si O Si O O O O Si O Si Si O O O O O O Si O O Hf O O Hf Hf Hf Hf O Hf O O Hf O Hf Hf Hf Hf O Hf O O O Hf O O Hf Hf O O O O O O O O O O O Hf Hf O O O O O Hf O Hf Hf O Hf Hf O O O Hf O O O O O O O Hf O O O O O O O O Sn Sn O O Sn Sn O O Sn O O O O O O O O Sn Sn O O O Sn O O Sn O Sn O O O O Sn O Sn", "tags": "011100111010010010100100011001100000111000110001110100000111101111111011211212222112122221111221122112222122121211212221211211122221121111121211111111111111111111111111111111111111", "positions_angstrom": [[3.092, 1.121, 7.789], [0.569, 7.382, 12.139], [5.277, 5.775, 10.09], [5.667, 8.991, 11.005], [2.183, 6.984, 5.998], [3.866, 6.94, 8.038], [10.021, 2.513, 10.41], [10.464, 6.625, 10.841], [2.731, 0.134, 12.404], [9.058, 6.115, 8.707], [2.6, 9.654, 11.12], [5.565, 9.463, 7.63], [1.804, 0.98, 8.754], [8.4, 3.541, 13.373], [3.583, 2.873, 5.975], [0.832, 9.074, 6.636], [0.295, 6.603, 19.939], [8.568, 6.41, 7.196], [1.914, 10.264, 9.792], [7.041, 9.083, 8.192], [3.903, 4.361, 8.272], [0.553, 4.556, 9.29], [1.005, 6.893, 8.309], [4.42, 4.039, 6.758], [9.868, 6.897, 6.307], [5.732, 7.62, 11.891], [7.036, 1.112, 11.942], [9.535, 0.22, 5.628], [8.294, 2.97, 8.257], [8.05, 0.973, 13.22], [4.081, 9.131, 10.649], [8.001, 0.454, 6.161], [0.483, 0.132, 6.363], [3.167, 1.306, 6.184], [6.786, 10.088, 5.423], [8.024, 4.979, 6.574], [0.902, 3.345, 10.285], [6.562, 5.239, 12.462], [7.292, 3.833, 12.222], [7.524, 7.674, 7.438], [7.779, 2.079, 5.982], [0.487, 0.898, 7.81], [6.746, 8.872, 9.775], [2.02, 3.149, 16.272], [7.997, 10.326, 7.69], [5.934, 3.531, 6.964], [3.774, 6.914, 6.394], [8.487, 2.677, 9.871], [1.098, 4.511, 16.653], [1.543, 8.53, 11.592], [7.532, 3.424, 6.906], [1.428, 5.532, 15.448], [3.947, 5.738, 9.145], [5.308, 9.598, 6.034], [4.627, 8.132, 5.682], [0.841, 7.464, 6.785], [4.285, 0.281, 5.616], [7.755, 1.329, 10.465], [6.117, 10.288, 11.864], [9.876, 7.714, 13.158], [8.598, 2.149, 14.249], [4.343, 5.45, 5.93], [0.043, 6.077, 9.324], [5.414, 6.046, 11.698], [7.913, 3.944, 10.716], [1.671, 3.957, 11.613], [4.987, 3.141, 16.466], [2.733, 5.883, 10.227], [4.299, 6.356, 16.005], [1.712, 0.873, 5.551], [2.537, 5.324, 11.747], [6.272, 2.543, 12.195], [3.72, 3.128, 23.57], [6.814, 8.367, 20.055], [4.56, 4.761, 18.594], [8.92, 8.374, 25.525], [1.322, 8.37, 20.2], [10.217, 3.123, 25.153], [2.306, 8.376, 24.052], [4.969, 3.124, 25.155], [6.441, 10.124, 23.763], [3.568, 3.109, 17.77], [5.13, 4.894, 21.606], [8.969, 6.623, 23.567], [9.276, 10.206, 21.513], [8.92, 1.376, 25.525], [10.217, 6.623, 25.153], [10.218, 10.123, 25.154], [7.554, 1.374, 24.049], [1.396, 4.892, 20.166], [4.153, 1.067, 17.725], [4.132, 3.058, 21.481], [2.867, 3.021, 19.89], [8.969, 10.122, 23.568], [3.671, 8.376, 25.528], [6.551, 4.842, 20.072], [1.476, 8.395, 14.731], [3.671, 4.88, 25.529], [2.305, 4.877, 24.053], [4.066, 6.675, 21.488], [7.491, 4.828, 17.845], [0.861, 4.874, 25.575], [3.671, 1.377, 25.528], [8.921, 4.875, 25.526], [1.192, 6.626, 23.764], [9.857, 6.642, 16.509], [8.971, 3.124, 23.567], [6.114, 8.373, 25.573], [0.317, 3.177, 19.971], [6.442, 3.123, 23.764], [7.934, 6.452, 19.984], [4.968, 10.123, 25.154], [1.377, 1.457, 20.274], [7.848, 8.436, 21.804], [6.113, 1.373, 25.576], [5.611, 2.996, 20.029], [1.192, 3.124, 23.766], [1.192, 10.126, 23.765], [7.555, 4.874, 24.05], [7.795, 4.76, 21.866], [2.304, 1.375, 24.053], [9.292, 6.589, 21.442], [10.354, 8.396, 21.646], [7.554, 8.374, 24.05], [4.124, 10.056, 21.46], [10.142, 3.745, 16.816], [2.871, 6.854, 19.741], [3.72, 10.125, 23.569], [4.968, 6.623, 25.153], [6.441, 6.623, 23.762], [3.72, 6.627, 23.569], [10.382, 4.888, 21.698], [3.798, 8.516, 17.292], [0.863, 8.374, 25.577], [6.112, 7.383, 17.666], [2.612, 1.374, 21.907], [9.271, 3.166, 21.443], [2.756, 10.071, 19.904], [2.593, 4.951, 21.817], [0.863, 1.373, 25.577], [6.435, 9.971, 16.285], [6.113, 4.873, 25.575], [8.126, 10.299, 19.818], [10.394, 1.422, 21.747], [4.025, 5.459, 12.405], [3.153, 10.235, 14.277], [8.022, 6.668, 17.264], [5.143, 1.276, 21.696], [2.038, 0.264, 15.857], [6.654, 1.281, 20.068], [9.61, 9.824, 18.092], [7.844, 1.403, 21.847], [5.47, 6.749, 19.92], [2.734, 6.913, 14.931], [5.585, 10.013, 19.882], [2.585, 8.34, 21.887], [8.387, 8.309, 18.442], [8.143, 3.173, 19.739], [1.825, 4.882, 18.066], [7.697, 2.269, 15.632], [4.672, 0.872, 14.605], [0.156, 10.217, 19.946], [0.589, 1.651, 16.329], [2.724, 10.136, 17.794], [1.708, 6.312, 12.783], [1.932, 2.332, 9.62], [1.609, 1.338, 18.174], [5.671, 8.246, 15.839], [7.54, 7.462, 15.424], [9.717, 9.763, 16.068], [5.714, 1.304, 16.287], [6.857, 1.643, 18.034], [9.928, 8.058, 15.122], [4.132, 8.423, 14.379], [9.572, 1.322, 17.665], [1.068, 8.893, 18.116], [5.184, 8.358, 21.742], [4.228, 6.639, 18.128], [10.155, 1.898, 14.603], [8.308, 2.98, 17.605]]}, "structure_after_r2SCAN": {"cell_angstrom": [10.5, 10.5, 31.0], "elements": "O Si O Si O O O O O O Si O Si O O O O Si O Si O O O Si O O Si O O O O Si Si Si O O Si O Si O O O O O O O Si Si Si O Si O Si Si O Si O O O O Si O Si Si O O O O O O Si O O Hf O O Hf Hf Hf Hf O Hf O O Hf O Hf Hf Hf Hf O Hf O O O Hf O O Hf Hf O O O O O O O O O O O Hf Hf O O O O O Hf O Hf Hf O Hf Hf O O O Hf O O O O O O O Hf O O O O O O O O Sn Sn O O Sn Sn O O Sn O O O O O O O O Sn Sn O O O Sn O O Sn O Sn O O O O Sn O Sn", "tags": "011100111010010010100100011001100000111000110001110100000111101111111011211212222112122221111221122112222122121211212221211211122221121111121211111111111111111111111111111111111111", "positions_angstrom": [[3.092, 1.121, 7.789], [0.579, 7.379, 12.065], [5.275, 5.78, 10.084], [5.663, 8.976, 10.975], [2.183, 6.984, 5.998], [3.866, 6.94, 8.038], [9.97, 2.548, 10.444], [10.474, 6.559, 10.816], [2.722, 0.172, 12.213], [9.058, 6.115, 8.707], [2.606, 9.613, 11.003], [5.565, 9.463, 7.63], [1.804, 0.98, 8.754], [8.473, 3.544, 13.176], [3.583, 2.873, 5.975], [0.832, 9.074, 6.636], [0.279, 6.69, 19.594], [8.568, 6.41, 7.196], [1.926, 10.183, 9.666], [7.041, 9.083, 8.192], [3.903, 4.361, 8.272], [0.566, 4.52, 9.252], [1.005, 6.893, 8.309], [4.42, 4.039, 6.758], [9.868, 6.897, 6.307], [5.769, 7.623, 11.879], [6.992, 1.116, 11.862], [9.535, 0.22, 5.628], [8.294, 2.97, 8.257], [8.074, 0.953, 13.066], [4.083, 9.047, 10.584], [8.001, 0.454, 6.161], [0.483, 0.132, 6.363], [3.167, 1.306, 6.184], [6.786, 10.088, 5.423], [8.024, 4.979, 6.574], [0.874, 3.335, 10.297], [6.559, 5.241, 12.454], [7.271, 3.844, 12.142], [7.524, 7.674, 7.438], [7.779, 2.079, 5.982], [0.487, 0.898, 7.81], [6.764, 8.86, 9.768], [2.067, 3.313, 15.957], [7.997, 10.326, 7.69], [5.934, 3.531, 6.964], [3.774, 6.914, 6.394], [8.452, 2.687, 9.853], [1.106, 4.655, 16.37], [1.535, 8.515, 11.484], [7.532, 3.424, 6.906], [1.482, 5.712, 15.216], [3.947, 5.738, 9.145], [5.308, 9.598, 6.034], [4.627, 8.132, 5.682], [0.841, 7.464, 6.785], [4.285, 0.281, 5.616], [7.696, 1.338, 10.386], [6.052, 10.307, 11.802], [9.908, 7.705, 13.093], [8.658, 2.149, 14.032], [4.343, 5.45, 5.93], [0.05, 6.043, 9.296], [5.425, 6.059, 11.688], [7.822, 3.97, 10.618], [1.656, 3.963, 11.611], [5.022, 3.217, 16.183], [2.726, 5.86, 10.205], [4.442, 6.447, 15.725], [1.712, 0.873, 5.551], [2.546, 5.311, 11.72], [6.255, 2.553, 12.156], [3.653, 3.22, 23.205], [6.774, 8.483, 19.61], [4.57, 4.891, 18.27], [8.854, 8.466, 25.159], [1.292, 8.452, 19.85], [10.151, 3.215, 24.787], [2.239, 8.468, 23.686], [4.903, 3.216, 24.789], [6.374, 10.216, 23.397], [3.599, 3.221, 17.47], [5.08, 4.944, 21.251], [8.903, 6.715, 23.202], [9.236, 10.29, 21.161], [8.854, 1.468, 25.159], [10.15, 6.715, 24.787], [10.152, 10.215, 24.788], [7.488, 1.466, 23.684], [1.354, 4.967, 19.847], [4.162, 1.151, 17.413], [4.088, 3.137, 21.141], [2.824, 3.134, 19.564], [8.903, 10.214, 23.202], [3.605, 8.469, 25.163], [6.496, 4.89, 19.7], [1.586, 8.479, 14.555], [3.604, 4.972, 25.163], [2.238, 4.969, 23.688], [4.05, 6.758, 21.164], [7.401, 4.834, 17.436], [0.795, 4.966, 25.21], [3.604, 1.469, 25.162], [8.854, 4.967, 25.16], [1.126, 6.718, 23.398], [9.952, 6.649, 16.43], [8.904, 3.216, 23.201], [6.047, 8.465, 25.207], [0.267, 3.266, 19.63], [6.376, 3.215, 23.398], [7.986, 6.429, 19.432], [4.902, 10.215, 24.788], [1.339, 1.559, 19.942], [7.807, 8.449, 21.372], [6.046, 1.465, 25.21], [5.538, 3.057, 19.63], [1.125, 3.216, 23.4], [1.125, 10.218, 23.399], [7.489, 4.966, 23.684], [7.744, 4.91, 21.482], [2.238, 1.467, 23.688], [9.234, 6.679, 21.047], [10.31, 8.488, 21.276], [7.488, 8.466, 23.684], [4.078, 10.126, 21.125], [10.177, 3.831, 16.495], [2.884, 6.976, 19.406], [3.653, 10.217, 23.204], [4.902, 6.715, 24.788], [6.374, 6.715, 23.397], [3.654, 6.719, 23.203], [10.329, 4.986, 21.352], [3.787, 8.595, 16.969], [0.796, 8.466, 25.211], [6.15, 7.546, 17.486], [2.566, 1.472, 21.559], [9.229, 3.262, 21.097], [2.729, 10.17, 19.566], [2.55, 5.049, 21.477], [0.796, 1.465, 25.211], [6.464, 10.038, 15.971], [6.046, 4.965, 25.209], [8.097, 10.436, 19.482], [10.339, 1.513, 21.399], [4.027, 5.487, 12.398], [3.201, 10.291, 14.064], [8.093, 6.684, 17.158], [5.106, 1.354, 21.33], [2.047, 0.381, 15.573], [6.601, 1.359, 19.738], [9.607, 9.964, 17.777], [7.785, 1.509, 21.498], [5.5, 6.817, 19.658], [2.864, 7.004, 14.659], [5.545, 10.083, 19.519], [2.534, 8.439, 21.532], [8.431, 8.442, 18.172], [8.106, 3.28, 19.399], [1.833, 4.981, 17.785], [7.729, 2.312, 15.376], [4.689, 0.977, 14.33], [0.132, 10.32, 19.607], [0.654, 1.818, 16.061], [2.734, 10.23, 17.481], [1.749, 6.351, 12.709], [1.898, 2.284, 9.679], [1.639, 1.474, 17.86], [5.797, 8.276, 15.57], [7.632, 7.445, 15.28], [9.699, 9.812, 15.782], [5.735, 1.371, 16.005], [6.879, 1.679, 17.728], [10.072, 8.054, 15.034], [4.235, 8.508, 14.1], [9.604, 1.439, 17.352], [1.067, 9.008, 17.78], [5.126, 8.458, 21.421], [4.254, 6.775, 17.841], [10.22, 1.915, 14.337], [8.3, 3.045, 17.292]]}, "run_times": ["melt and quench of 2 cells with the learned potential PET-MAD, 64 runs (180 atoms): 2,368 to 6,278 s each on 4 vCPUs (AMD EPYC, Intel Xeon).", "r²SCAN relaxation, 126 runs (180 atoms): 95 to 953 s each on 16 vCPUs (AMD EPYC, Intel Xeon).", "HSE06 single point, 4 runs (180 atoms): 495 to 912 s each on 16 vCPUs (AMD EPYC, Intel Xeon)."]}